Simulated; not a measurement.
{"molecule": "BMeBr2", "what": "The cross section and rate for the ionisation of dibromo(methyl)borane by electrons, with its polarisability, in the gas", "formula": "CH3BBr2", "ligands": {"Me": "methyl"}, "about": "Each species is calculated as one molecule in vacuum, in its lowest form found. Molecules are chosen to fill series, and some have never been made.", "series": ["The ions of MMeBr2, in the gas", "The ions of BBr2X, in the gas", "The ions of BMeX2, in the gas", "The ions of BMe₃₋ₙBrₙ, in the gas", "The ions of BMeBrₙ, in the gas"], "method": {"structure": "The lowest form found of the neutral, a singlet, from starts that the learned potential OrbMol-v2 proposed. It was relaxed in ωB97X-D3(BJ), in PySCF.", "cross_section": "The binary-encounter-Bethe (BEB) model of Kim and Rudd (Phys. Rev. A 50, 3954), a formula with no fitted constant, on the binding and kinetic energies of Hartree–Fock orbitals from PySCF 2.15.1. Those are in def2-TZVP. The level with the largest share (94%) of the orbital that ωB97X-D3(BJ)'s ion lacks is moved to ωB97M-V's vertical ionisation energy, as is any that lies above that, and the others keep Hartree–Fock's energies, which are often too deep. The rates depend strongly on those levels, so they're rougher than the peak. It's the total over all the ions that a collision gives, but leaves out excitation followed by autoionisation. Orbitals of like energies are listed together. Atoms beyond Ne have that basis uncontracted, and SBKJC core potentials, after Huo and Kim (Chem. Phys. Lett. 319, 576). Ionisation from those cores is left out.", "on_G₀W₀'s_levels": "The same sum, on ωB97X-D3(BJ)'s orbitals in that basis, with their binding energies from PySCF's G₀W₀ (density-fitted, by analytic continuation), and with no level moved. Each estimates a band of the photoelectron spectrum, without spin–orbit coupling, though beyond about 20 eV a real band often breaks up into satellites. Levels that DFT puts deeper than 40 eV only keep DFT's energies, and are marked so. A level's make-up is Löwdin's, in the free atoms' orbitals.", "dipole_and_polarisability": "ωB97M-V without its VV10 term, in PySCF, with all electrons in x2c-TZVPPall and diffuse functions. The polarisability is the electronic part alone, from the dipole in small static fields."}, "checks_against_measurements": ["On 13 measured peak cross sections of main-group molecules (etchants, CO2 and halides of Si, Ga, Ge and Sn), BEB on Hartree–Fock's levels is off by a mean of 1.54 Å² (20.6%), and it misses the limits that were set beforehand (20% in values, 50% in their differences, and 85% of those with the right sign). Its mean signed error is -9.8%, and its largest is 3.71 Å². Its differences between related molecules are 38% off, and 10 of the 11 that are clearly not zero have the right sign. On those 13, BEB on G₀W₀'s levels is off by 22.7%, and misses the limits too. On 7 more (alcohols, oxides of nitrogen and C2H2), which are too few to judge, the two are off by 12.5% and 20.6%, or 16.1% and 19.5% with a rough value for SiMe4.", "The rates, and the cross sections away from the peak, aren't checked.", "On 240 measured photoelectron bands up to 20 eV, of 50 small closed-shell molecules with no metal (matched in order), G₀W₀ is off by a mean of 0.24 eV (1.6%) and at most 1.0 eV, which passes the limit of 3% that was set beforehand. On 58 measured first bands of closed shells, many with heavy atoms, G₀W₀ is off by a mean of 0.15 eV (1.3%) and at most 0.5 eV, which passes the limit of 3% that was set beforehand. Radicals' aren't checked.", "On 16 measured polarisabilities (of hydrides, halides, three metallocenes and OsO4), ωB97M-V is off by a mean of 0.31 Å³ (3.6%), which passes the limit of 6% that was set beforehand, as do its trends. It had no case like this one, so this counts as unchecked."], "vertical_ionisation_energy_eV": {"ωB97M-V": 10.49, "PBE0-D3(BJ)": 10.23, "r²SCAN-D4": 10.11, "B2GP-PLYP-D3(BJ)": 10.41, "CCSD(T)": 10.56}, "Hartree–Fock_orbitals_[binding_eV,kinetic_eV,electrons]": [[11.0, 19.8, 2, "moved to the ionisation energy"], [11.4, 18.3, 2], [11.6, 21.6, 2], [12.5, 17.4, 2], [13.5, 23.1, 2], [14.6, 24.2, 2], [15.7, 24.5, 2], [16.2, 23.7, 2], [17.7, 26.7, 2], [26.4, 32.5, 2], [28.2, 14.0, 2], [29.4, 15.2, 2], [209.9, 296.9, 2], [305.4, 435.8, 2]], "BEB_cross_section_Å²": {"12 eV": 0.354, "15 eV": 1.92, "20 eV": 4.98, "30 eV": 8.91, "50 eV": 11.8, "70 eV": 12.2, "100 eV": 11.6, "200 eV": 8.81, "500 eV": 5.0, "1000 eV": 2.99}, "its_peak": {"eV": 66, "Å²": 12.2}, "BEB_rate_coefficient_for_Maxwellian_electrons_m³_per_s": {"kT = 2 eV": {"value": 2.7e-16, "with_the_methods'_highest_and_lowest_ionisation_energies": [2.7e-16, 3e-16]}, "kT = 3 eV": {"value": 2.5e-15, "with_the_methods'_highest_and_lowest_ionisation_energies": [2.5e-15, 2.7e-15]}, "kT = 5 eV": {"value": 1.7e-14, "with_the_methods'_highest_and_lowest_ionisation_energies": [1.7e-14, 1.8e-14]}, "kT = 10 eV": {"value": 8.9e-14, "with_the_methods'_highest_and_lowest_ionisation_energies": [8.9e-14, 9.1e-14]}}, "on_G₀W₀'s_levels": {"G₀W₀_levels_[binding_eV,kinetic_eV,electrons,make-up]": [[10.6, 20.1, 2, "99% Br 4p"], [11.0, 18.5, 2, "100% Br 4p"], [11.0, 22.4, 2, "84% Br 4p"], [12.0, 18.2, 2, "77% Br 4p"], [12.9, 23.9, 2, "60% Br 4p"], [13.7, 24.6, 2, "36% Br 4p, 32% C 2p"], [14.9, 24.5, 2, "54% C 2p, 31% H 1s"], [15.3, 23.5, 2, "44% C 2p, 24% H 1s"], [16.4, 26.8, 2, "41% Br 4p, 22% B 2s"], [23.2, 33.7, 2, "47% C 2s, 30% H 1s"], [24.2, 14.3, 2, "80% Br 4s"], [25.1, 15.0, 2, "72% Br 4s"], [189.2, 296.4, 2, "99% B 1s", "DFT's"], [279.4, 435.4, 2, "99% C 1s", "DFT's"]], "BEB_cross_section_Å²": {"12 eV": 0.477, "15 eV": 2.31, "20 eV": 5.71, "30 eV": 10.0, "50 eV": 13.0, "70 eV": 13.3, "100 eV": 12.6, "200 eV": 9.5, "500 eV": 5.36, "1000 eV": 3.2}, "its_peak": {"eV": 64, "Å²": 13.4}, "BEB_rate_coefficient_for_Maxwellian_electrons_m³_per_s": {"kT = 2 eV": 3.3e-16, "kT = 3 eV": 3e-15, "kT = 5 eV": 2e-14, "kT = 10 eV": 1e-13}, "agreement": "Its first level, at 10.58 eV, is within 1% of ωB97M-V's vertical ionisation energy without its spin–orbit shift. Its peak is 9% above that on Hartree–Fock's levels, and its rate at kT = 3 eV is 19% above theirs."}, "in_ωB97M-V": {"dipole_moment_D": 1.37, "mean_polarisability_Å³": 10.4}, "atoms_in_ωB97X-D3(BJ)_Å": "B 0.000 0.000 0.000; C -0.077 -1.211 -0.972; H -0.868 -1.093 -1.716; H 0.875 -1.417 -1.462; H -0.334 -2.094 -0.373; Br 1.647 0.513 0.815; Br -1.565 0.988 0.468", "run_times": ["ωB97X-D3(BJ) relaxations of a neutral species, with its vibrations, and its single points in four functionals and with spin–orbit coupling, and its ions at that structure, its Hartree–Fock orbitals and its dipole in small fields, in PySCF (7 atoms): 539 s on 4 vCPUs (AMD EPYC).", "ωB97X-D3(BJ) single points of a neutral and its cation, with the neutral's Hartree–Fock orbitals and G0W0 levels, in PySCF (7 atoms): 51 s on 4 vCPUs (AMD EPYC)."]}